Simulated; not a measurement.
{"formula": "CaMnC", "space_group": "P4/nmm", "property": "magnetic ground state among collinear orders", "method": {"name": "r²SCAN+rVV10", "program": "dft", "known_error": "On metals of V to Ni other than oxides and halides in our tests, it told rightly whether a magnet has a net moment or is an antiferromagnet in 82 of 96, made strong magnets' net moments 14% too large on average, and gave moments to 13 of 22 that have no magnetic order. Its competing phases and elements may have used one too. Put on one zero, their energies agreed within 0.13 meV per atom in nine of ten, but about one magnetic run in fifty ended in another state."}, "notes": ["The moments are spins alone, and a site's is that within a sphere whose radius is about 0.4 of its atom's shortest bond.", "r²SCAN+rVV10 can give a metal moments that are too large, or that the real one lacks, and can choose the wrong order."], "caution": "Some of these results are doubtful; see the notes after them.", "structure": {"origin_choice": 2, "cell": {"a": 3.407, "c": 8.379}, "sites": [["Ca", "2c", 0.25, 0.25, 0.3012], ["Mn", "2a", 0.75, 0.25, 0], ["C", "2c", 0.25, 0.25, 0.874]], "relaxed_in": "r²SCAN+rVV10", "starting_structure": "a calculated one from the Open Quantum Materials Database"}, "values": {"magnetic_order": "antiferromagnetic", "kind_of_order_is_decided_in_this_method": true, "net_moment_μB_per_formula_unit": 0.0, "site_moments_μB": {"Mn": [1.86, -1.86], "C": [0.13, -0.13]}, "list_of_orders": [{"order": "the ground state's order (spins opposed in none of the Mn–Mn pairs at 2.41 Å and all at 8.38 Å)", "energy_meV_per_magnetic_atom": -12.6}, {"order": "spins opposed in none of the Mn–Mn pairs at 2.41 Å and half at 8.38 Å", "energy_meV_per_magnetic_atom": -6.9}, {"order": "parallel spins", "energy_meV_per_magnetic_atom": 0}, {"order": "spins opposed in all of the Mn–Mn pairs at 2.41 Å and all at 8.38 Å", "energy_meV_per_magnetic_atom": 84}]}, "ground_state": {"method": "r²SCAN+rVV10", "program": "dft", "energy_above_hull_meV_per_atom": 44}, "notes_on_the_results": {"notes": ["By their coarse meshes of k-points, the list's energies can be several meV off.", "Spins are parallel out to 7.62 Å, and opposed in all of the Mn–Mn pairs at 8.38 Å and in none at 8.69 Å. The spins form alternating (001) layers, 8.4 Å apart.", "This is the lowest state found from 17 collinear starts. The list's distances and energies, per Mn, are from rougher runs with fewer k-points, on the structure relaxed from parallel spins. With the two compared states relaxed and with the full k-points, this state lies 13.7 meV per Mn below parallel spins. The list leaves out further states, from +106 up."]}}